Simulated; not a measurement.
{"material": "amorphous Hf₄₇Al₃₃Si₂₀ oxide", "family": "amorphous high-κ oxides", "design": {"base": "Hf", "second": "Si", "second_percent": 20, "third": "Al", "third_percent": 33, "fourth": null, "fourth_percent": 0, "nitrogen": 0}, "nominal_atomic_percent": {"Al": 11.64, "Hf": 16.58, "O": 64.73, "Si": 7.05}, "method": "One cell of this glass, which learned potentials quenched from the melt and DFT then relaxed. One cell's values scatter about the glass's. Springs kept the hot anions from pairing. So fast a quench leaves more disorder than a real glass has, and the composition may really crystallise or unmix. VASP then calculated the cells in r²SCAN+rVV10 at one k-point, without spin. A cell counts as relaxed if no force is over 0.15 eV/Å. A learned potential proposes how the ions follow a strain or a field, and directions in which it slides are pinned. That can leave one cell's modulus a fifth too high. The moduli are Voigt's averages, an upper bound. Neighbours are counted within 1.32 times the cation's usual distance to its three nearest anions, and their means are over the cations. The mean bond length averages each kind of bond's median. The formation energy is from the elements' crystals and molecules, whose runs had their own cutoff and k-meshes, with no correction. The electrons' responses are plain r²SCAN's. The spectrum is of independent electrons on a finer mesh, with the empty bands raised by HSE06's shift. Tauc's line is fitted where α is 30,000 to 200,000 per cm, and no gap is given where it ends well below the cells' lowest transitions. The index is at 633 nm, from ε∞ in a finite field, with that spectrum's dispersion.", "check_against_measurements": {"summary": "Against measurements on dense films and bulk glasses of oxides and oxynitrides, this method's mean error, and its root-mean-square error in a change, were: density 1% low and 5% (45 cases); Young's modulus 18% low and 21% (29 cases); index 1% high and 3% (34 cases); dielectric constant κ 3% low and 37% (76 cases); Tauc gap 13% low and 23% (31 cases, and 1 with no value). Over amorphous materials of all sorts, they were 1% high and 2% for 50 bond lengths, and 1% high and 13% for 53 coordination numbers. No formation energy or thermal conductivity was compared.", "properties": {"density": {"bar": "met", "least_change_taken_as_resolved": "12%"}, "Young's modulus": {"bar": "missed, with an error in a change of 21% (23% among films), against a bar of 11% and 64% for predicting no change", "least_change_taken_as_resolved": "26%"}, "refractive index": {"bar": "missed, with an error in a change of 4.1% among films, against a bar of 3.5% and 19% for predicting no change", "least_change_taken_as_resolved": "7%"}, "dielectric constant κ": {"bar": "missed, with an error in a change of 37% (45% among films), against a bar of 15% and 90% for predicting no change", "least_change_taken_as_resolved": "57%"}, "Tauc gap": {"bar": "missed, with an error in a change of 23%, against a bar of 9% and 39% for predicting no change", "least_change_taken_as_resolved": "26%"}, "mean bond length": {"bar": "missed, with an error in a change of 2.7% among films, against a bar of 2% and 22% for predicting no change", "least_change_taken_as_resolved": "4%"}, "mean coordination number": {"bar": "missed, with an error in a change of 13% (15% among films), against a bar of 10% and 69% for predicting no change", "least_change_taken_as_resolved": "17%"}}}, "atoms_in_the_cell": {"Al": 12, "Hf": 17, "O": 66, "Si": 7}, "density_g_per_cm3": 6.122, "youngs_modulus_gpa": 118.038, "mean_coordination": 5.25, "mean_bond_length_angstrom": 1.943, "formation_energy_ev_per_atom": -3.393, "static_dielectric_constant": 10.743, "refractive_index": 1.842, "tauc_gap_ev": 5.951, "bulk_modulus_gpa": 79.21, "shear_modulus_gpa": 47.154, "electronic_dielectric_constant": 3.32, "hse06_gap_between_levels_at_gamma_ev": 5.241, "failures": [], "structure_from_the_learned_potential": {"cubic_cell_side_angstrom": 10.781, "positions_angstrom": {"Al": [[3.037, 0.7, 6.815], [4.062, 8.815, 6.756], [7.573, 6.404, 9.259], [7.633, 8.804, 0.652], [3.813, 1.69, 2.238], [2.927, 6.769, 2.863], [2.57, 3.987, 3.215], [2.972, 4.633, 8.343], [10.041, 8.277, 10.011], [5.917, 6.089, 1.842], [1.486, 0.001, 9.54], [8.1, 7.693, 3.499]], "Hf": [[4.161, 7.303, 10.291], [10.687, 6.018, 1.77], [8.199, 4.676, 4.036], [10.604, 5.286, 9.365], [1.305, 0.978, 4.351], [6.099, 5.722, 6.695], [2.606, 9.887, 1.474], [8.832, 3.402, 0.544], [3.087, 6.236, 5.844], [9.567, 6.358, 6.491], [0.742, 8.545, 4.015], [0.761, 8.927, 7.283], [9.921, 0.306, 1.576], [5.8, 2.839, 3.873], [6.23, 0.944, 0.551], [1.311, 2.694, 0.088], [0.497, 3.469, 6.015]], "O": [[4.935, 7.306, 6.089], [4.326, 6.975, 1.735], [8.074, 0.649, 5.973], [9.356, 9.41, 0.675], [6.484, 4.935, 8.658], [1.917, 4.804, 6.723], [1.855, 1.767, 6.068], [4.285, 5.061, 7.162], [10.25, 1.747, 4.672], [3.086, 8.881, 10.63], [6.493, 4.279, 5.404], [1.809, 8.163, 2.212], [8.228, 1.392, 0.872], [3.523, 5.368, 3.997], [4.295, 0.28, 1.179], [3.916, 2.003, 7.577], [6.387, 4.759, 2.887], [9.6, 9.505, 6.956], [4.348, 3.597, 9.538], [9.862, 7.518, 3.069], [2.053, 10.48, 7.903], [7.255, 9.03, 4.192], [0.29, 10.324, 3.04], [8.305, 7.862, 9.999], [6.849, 10.072, 1.846], [1.158, 0.105, 0.596], [0.153, 7.534, 5.681], [7.984, 6.525, 4.831], [0.34, 1.349, 9.43], [1.691, 5.5, 2.419], [10.186, 2.211, 7.098], [3.93, 10.305, 5.93], [5.521, 2.3, 1.939], [5.592, 5.538, 0.176], [6.502, 9.73, 10.321], [9.464, 3.12, 9.461], [10.445, 7.152, 8.316], [6.074, 0.786, 4.01], [2.808, 1.443, 9.92], [0.115, 4.409, 0.47], [2.542, 7.853, 7.025], [7.818, 6.586, 7.471], [1.554, 3.959, 9.248], [5.49, 1.219, 9.532], [3.066, 6.102, 9.36], [10.502, 2.207, 1.301], [0.093, 6.937, 0.055], [4.587, 9.177, 8.41], [6.821, 3.227, 10.704], [9.916, 4.778, 5.059], [8.676, 0.674, 8.552], [7.072, 9.592, 7.668], [9.059, 4.77, 2.207], [8.692, 5.326, 10.175], [8.578, 0.296, 3.394], [7.948, 2.655, 4.139], [2.535, 7.618, 4.401], [6.013, 7.458, 9.256], [10.192, 4.767, 7.478], [2.667, 2.974, 1.586], [1.095, 9.972, 5.41], [2.73, 0.503, 3.043], [0.393, 9.381, 9.29], [1.284, 3.237, 4.103], [7.241, 7.366, 1.892], [3.862, 2.759, 3.798]], "Si": [[8.733, 1.331, 4.678], [6.12, 9.102, 8.864], [9.831, 1.822, 8.577], [4.145, 1.95, 9.134], [7.014, 10.406, 3.43], [8.383, 10.471, 7.271], [5.83, 4.249, 9.972]]}}, "structure_relaxed_by_dft": {"cubic_cell_side_angstrom": 10.774, "positions_angstrom": {"Al": [[3.034, 0.695, 6.805], [4.056, 8.803, 6.747], [7.577, 6.388, 9.247], [7.629, 8.79, 0.648], [3.818, 1.685, 2.24], [2.923, 6.772, 2.853], [2.57, 3.979, 3.204], [2.977, 4.636, 8.346], [10.03, 8.274, 10.002], [5.895, 6.098, 1.821], [1.527, 10.737, 9.564], [8.091, 7.686, 3.488]], "Hf": [[4.136, 7.364, 10.245], [10.69, 6.013, 1.767], [8.193, 4.675, 4.029], [10.62, 5.288, 9.361], [1.29, 0.989, 4.346], [6.098, 5.719, 6.697], [2.598, 9.881, 1.497], [8.826, 3.409, 0.555], [3.086, 6.229, 5.833], [9.566, 6.356, 6.483], [0.738, 8.542, 4.017], [0.765, 8.929, 7.28], [9.907, 0.311, 1.573], [5.791, 2.859, 3.863], [6.223, 0.939, 0.558], [1.302, 2.677, 0.085], [0.494, 3.463, 6.021]], "O": [[4.931, 7.303, 6.093], [4.313, 7.014, 1.714], [8.055, 0.664, 5.982], [9.354, 9.399, 0.671], [6.483, 4.922, 8.647], [1.926, 4.802, 6.715], [1.847, 1.763, 6.073], [4.284, 5.063, 7.168], [10.236, 1.754, 4.688], [3.024, 8.941, 10.58], [6.488, 4.284, 5.39], [1.789, 8.144, 2.203], [8.222, 1.398, 0.891], [3.529, 5.37, 3.984], [4.306, 0.261, 1.193], [3.913, 1.996, 7.569], [6.379, 4.765, 2.866], [9.584, 9.487, 6.938], [4.34, 3.593, 9.535], [9.85, 7.517, 3.061], [2.067, 10.463, 7.904], [7.249, 9.021, 4.191], [0.291, 10.324, 3.042], [8.297, 7.858, 9.977], [6.863, 10.064, 1.839], [1.158, 0.118, 0.617], [0.166, 7.526, 5.676], [7.981, 6.525, 4.826], [0.362, 1.317, 9.434], [1.702, 5.488, 2.413], [10.186, 2.199, 7.111], [3.946, 10.299, 5.932], [5.51, 2.307, 1.925], [5.564, 5.545, 0.164], [6.474, 9.696, 10.32], [9.488, 3.1, 9.484], [10.436, 7.149, 8.308], [6.067, 0.794, 3.987], [2.813, 1.43, 9.925], [0.126, 4.412, 0.476], [2.535, 7.848, 7.009], [7.821, 6.572, 7.464], [1.561, 3.951, 9.236], [5.488, 1.207, 9.526], [3.05, 6.12, 9.354], [10.496, 2.212, 1.317], [0.085, 6.938, 0.056], [4.568, 9.115, 8.427], [6.82, 3.23, 10.696], [9.906, 4.776, 5.056], [8.679, 0.655, 8.563], [7.05, 9.592, 7.658], [9.052, 4.788, 2.2], [8.697, 5.316, 10.152], [8.576, 0.293, 3.403], [7.94, 2.658, 4.125], [2.535, 7.618, 4.392], [6.013, 7.423, 9.232], [10.207, 4.76, 7.471], [2.663, 2.961, 1.583], [1.106, 9.97, 5.413], [2.726, 0.508, 3.045], [0.391, 9.374, 9.284], [1.281, 3.237, 4.102], [7.228, 7.365, 1.882], [3.854, 2.758, 3.797]], "Si": [[8.716, 1.338, 4.683], [6.12, 9.071, 8.854], [9.841, 1.801, 8.592], [4.144, 1.945, 9.129], [7.008, 10.398, 3.427], [8.372, 10.464, 7.268], [5.821, 4.251, 9.966]]}}, "run_times": ["melt and quench on the learned potential PET-MAD-S 1.6 (with VASP's single points, to correct its pressure), 6 runs (102 atoms): 6,188 to 7,938 s each on 4 vCPUs (AMD EPYC).", "r²SCAN+rVV10 relaxation in VASP, 6 runs (102 atoms): 309 to 886 s each on 16 vCPUs (AMD EPYC).", "r²SCAN response to a field in VASP, 4 runs (102 atoms): 1,476 to 1,637 s each on 16 vCPUs (AMD EPYC).", "r²SCAN+rVV10 force constants in VASP, 4 runs (102 atoms): 481 to 550 s each on 16 vCPUs (AMD EPYC, Intel Xeon).", "r²SCAN+rVV10 elastic constants in VASP, 6 runs (102 atoms): 950 to 1,512 s each on 16 vCPUs (AMD EPYC).", "HSE06 levels in VASP, 4 runs (102 atoms): 191 to 254 s each on 16 vCPUs (AMD EPYC).", "r²SCAN optical spectrum in VASP, 4 runs (102 atoms): 358 to 960 s each on 16 vCPUs (AMD EPYC, Intel Xeon)."]}